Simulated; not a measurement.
{"formula": "PdPt5", "space_group": "P4/mmm", "property": "plasma frequency and Fermi velocity", "method": {"name": "r²SCAN", "program": "The DFT code and BoltzTraP2 26.3.1", "known_error": "In our tests on 28 metals, its plasma frequencies missed the measured ones by 13% in the median and were mostly too high, most of all in the magnets Fe and FeSn, at 1.7 and 2.6 times the measured."}, "notes": ["BoltzTraP2 interpolated the bands from 10008 irreducible k-points. The sums over the Fermi surface are at 300 K, without spin–orbit coupling. The plasma frequency is Drude's, unscreened. All electrons are taken to have one mean free path λ, which isn't calculated. Correlations that make electrons heavier are left out.", "These are the figures of the magnetic order that is given, and can change much with that order."], "caution": "The crystal's structure or ground state is in some doubt; see the notes after the results.", "structure": {"cell": {"a": 2.782, "c": 11.804}, "sites": [["Pd", "1a", 0, 0, 0], ["Pt", "1d", 0.5, 0.5, 0.5], ["Pt", "2g", 0, 0, 0.3329], ["Pt", "2h", 0.5, 0.5, 0.1658]], "relaxed_in": "r²SCAN", "starting_structure": "a calculated one from the Alexandria database"}, "values": {"plasma_frequency_eV": 7.52, "rms_fermi_velocity_1e5_m_per_s": 4.37, "resistivity_times_mean_free_path_1e-16_ohm_m2": 4.6, "lowest_plasma_frequency_eV": 7.27, "highest_plasma_frequency_eV": 7.64, "resistivity_times_mean_free_path_along_best_axis_1e-16_ohm_m2": 4.45, "resistivity_times_mean_free_path_along_worst_axis_1e-16_ohm_m2": 4.95, "spin_polarisation_of_current_percent": -5}, "ground_state": {"method": "r²SCAN", "program": "dft", "energy_above_hull_meV_per_atom": 13, "magnetic_order": "ferromagnetic", "kind_of_order_is_decided_in_this_method": false}, "notes_on_the_results": {"notes": ["The plasma frequency is 7.64 eV in the ab plane and 7.27 along c, with a root mean square of 7.52.", "The resistivity times λ is 4.45 × 10⁻¹⁶ Ω m² in the ab plane and 4.95 along c, with a harmonic mean of 4.60.", "The mean plasma frequency is 5.19 eV for the majority spin and 5.44 eV for the minority spin, which add in squares. In these sums the two spins have 0.72 and 1.01 states per eV and atom, with root-mean-square velocities of 4.68 and 4.13 × 10⁵ m/s. With one relaxation time, the current's spin polarisation is 5%, in favour of the minority spin.", "The remaining notes are on the crystal's structure and ground state.", "The magnetic order is undecided, since the lowest states are too close to rank with confidence. DFT often gives a metal weak moments that the real one lacks, so this one's may not be real.", "Spin–orbit coupling takes the ground state's largest spin moment from 0.29 to 0.16 μB."]}, "run_times": {"this_property": ["r²SCAN single point with band energies (6 atoms, 972 k-points, bands at 98 k-points, spin-polarised): 34 s on 4 vCPUs (AMD EPYC).", "r²SCAN single point with band energies, 34 runs (6 atoms, 972 k-points, spin-polarised): from 14 s (bands at 320 k-points) to 31 s (bands at 515 k-points) on 16 vCPUs (AMD EPYC), summing to 12 min.", "BoltzTraP2, band interpolation and Boltzmann transport, 4 runs (6 atoms): from 34 s (30 bands, 98 irreducible k-points) to 61 s (31 bands, 1,377 irreducible k-points) on 4 vCPUs (AMD EPYC), summing to 2.9 min.", "BoltzTraP2, band interpolation and Boltzmann transport, 2 runs (6 atoms): 2.5 min (30 bands, 3,600 irreducible k-points) and 14 min (31 bands, 10,008 irreducible k-points) on 32 vCPUs (AMD EPYC).", "Together these used 12 vCPU-hours."]}}